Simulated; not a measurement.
{"material": "amorphous SiO₂/largely crystalline HfO₂ with an oxide layer of 50% Ga and 50% Mo", "family": "dipole layers between amorphous silica and largely crystalline hafnia", "design": {"dopant": "Ga", "codopant": "Mo", "share": 50}, "added_cations_1e14_per_cm2": {"Ga": 3.63, "Mo": 3.63}, "method": "Learned potentials made this structure. NEP89 quenched the two films, and PET-MAD relaxed them, and then, with every mass set to 25 u, melted the middle of the stack at 5000 K, held it at 3200 K for 4.5 ps, cooled it to 1400 K in 9 ps and then to 100 K, and relaxed it. r²SCAN at 500 eV (PAW, Γ point, dipole correction) then relaxed it for up to 12 steps, towards 0.12 eV/Å. Atoms tagged 0 stayed where the potentials put them, and those tagged 2 moved as one body. The undoped stacks' and crystalline oxides' values were calculated beforehand in the DFT code, with the same PAW files. A threshold shift is the vacuum step of a blank, which is the same stack with a layer of HfO₂, less this stack's.", "check_against_measurements": "This method missed its check: for six elements, differences between mean shifts were 0.32 V off, where 0.25 was allowed and predicting no change gives 0.44. That supports a large change's direction, and not its size. The other quantities are unchecked. No measured shift was compared for Ga. No measured shift was compared for Mo.", "limits": "There is no silicon channel, gate metal or fixed charge, and the layer was put at the interface by hand. The potentials have no explicit long-range electrostatics. PET-MAD's energies favour large dipoles more than r²SCAN's do, so it probably exaggerates differences between layers. The slab's free faces can set its gap. The melt's height is fixed by an assumed volume for each oxide, which the added thickness mostly repeats.", "note": "This is one small glass. Its step scatters from glass to glass by 0.6 to 1.2 V, depending on the layer, so only the mean of many is a prediction. A state's shares are as the DFT code divides it among the atoms, and another division would give other shares.", "zero_of_the_shifts": "The blank only adds HfO₂ to HfO₂, which should shift nothing, yet its vacuum step lies 0.26 ± 0.05 V from that of the stack with no layer, for an unknown cause. So the zero of these shifts is unsure by about that much, and those from the blank were mostly more negative than the measured ones.", "threshold_shift_of_all_cells_V": {"mean": -0.004, "standard_error": 0.075, "cells": 128, "mean_from_the_stack_with_no_layer": 0.261}, "r2SCAN": {"vacuum_step_hafnia_less_silica_eV": -1.229, "slab_gap_eV": 2.647, "highest_filled_state_shares": {"O": 0.95, "Si": 0.0, "Hf": 0.05, "Mo": 0.01, "Ga": 0.0}, "lowest_empty_state_shares": {"O": 0.39, "Si": 0.0, "Hf": 0.06, "Mo": 0.55, "Ga": 0.0}, "threshold_shift_V": -0.167, "largest_force_left_eV_per_angstrom": 0.113, "dopants": {"Ga": {"effective_coordination_number": 3.71, "oxygen_bond_angstrom": 1.825, "share_of_its_oxygens_on_Si": 0.57, "share_of_its_oxygens_on_Hf": 0.36}, "Mo": {"effective_coordination_number": 4.26, "oxygen_bond_angstrom": 1.802, "share_of_its_oxygens_on_Si": 0.0, "share_of_its_oxygens_on_Hf": 0.78}}, "Si_O_Si_bridges": 43, "oxygens_on_one_Si": 10, "O_O_bonds": 0}, "structure_from_the_learned_potentials": {"cell_angstrom": [10.5, 10.5, 30.0], "elements": "O O Si O Si O O O O O Si Si O O O O O O O Si O O Si O O O O O Si O O O O Si O Si O Si O O Si O O O Si O O O Si O Si Si Si Si Si O O O O O O O O O Si Si Si Si O Si O Si O O O Hf O O O O O O O Hf Hf O O O O O Hf Hf O O O O O O Hf Hf O O Hf O Hf O O Hf Hf O Hf Hf O O Hf O Hf O O Hf O O O O O O Hf O Hf O O Hf O O O Hf O Hf Hf O O Hf Hf O Mo O O Mo O Ga Ga O Mo O O O O O O O Ga O Ga O O O O Mo O O", "tags": "11101100100001111100010011001010101110101001101101000000001100000111111121221212111222211121221111211111122112211222122221212222112211121122211211111111111111111111111111", "positions_angstrom": [[0.442, 3.189, 12.423], [10.325, 4.751, 9.74], [2.13, 0.57, 9.603], [2.556, 7.418, 8.838], [0.958, 1.704, 12.044], [7.69, 10.291, 12.287], [2.048, 0.667, 8.012], [3.734, 3.728, 6.078], [1.632, 9.569, 9.96], [0.396, 8.59, 7.794], [4.088, 7.032, 8.488], [5.14, 9.681, 6.959], [4.251, 5.845, 7.401], [2.327, 1.467, 12.885], [5.131, 0.7, 12.052], [6.933, 3.707, 13.666], [0.303, 7.31, 10.138], [9.422, 4.095, 14.379], [7.866, 5.01, 7.689], [4.957, 4.532, 6.762], [5.914, 10.472, 8.161], [8.211, 0.032, 9.42], [1.022, 4.642, 8.652], [4.654, 8.32, 7.698], [7.994, 5.36, 16.802], [6.236, 9.154, 10.412], [7.579, 8.41, 7.99], [7.849, 2.363, 8.428], [8.764, 0.985, 12.445], [9.134, 9.117, 5.917], [10.334, 0.584, 12.412], [1.551, 3.405, 7.74], [7.032, 4.261, 10.059], [1.189, 8.236, 9.142], [5.742, 8.757, 13.003], [9.833, 6.089, 10.613], [3.704, 7.238, 13.696], [7.139, 3.821, 8.508], [2.788, 5.518, 11.633], [9.204, 5.132, 5.546], [0.011, 4.524, 13.234], [6.347, 9.361, 5.884], [3.873, 10.435, 6.286], [2.497, 4.806, 9.323], [3.609, 4.861, 10.466], [7.524, 7.031, 5.803], [4.278, 3.359, 10.848], [1.229, 1.625, 10.438], [2.306, 0.413, 6.428], [3.662, 0.908, 9.967], [7.704, 5.474, 6.14], [7.001, 9.549, 8.984], [0.225, 5.644, 5.934], [2.143, 3.384, 6.198], [7.676, 8.526, 6.364], [5.615, 3.677, 7.979], [6.231, 4.824, 5.734], [2.024, 1.841, 5.694], [4.704, 6.138, 9.844], [8.567, 1.976, 11.148], [0.423, 7.21, 5.478], [0.58, 5.734, 7.527], [1.295, 9.807, 5.762], [1.266, 4.502, 5.369], [0.193, 8.676, 6.202], [5.296, 7.283, 13.471], [8.132, 3.091, 14.535], [7.77, 1.547, 9.813], [8.319, 6.644, 10.482], [6.164, 9.886, 11.921], [6.194, 1.687, 10.094], [4.766, 1.749, 10.776], [9.227, 6.951, 22.796], [0.112, 0.804, 21.055], [7.477, 9.704, 24.57], [5.73, 8.415, 24.19], [4.728, 1.604, 15.284], [2.232, 4.431, 22.607], [2.222, 10.191, 19.631], [3.981, 2.021, 24.629], [9.87, 9.935, 18.428], [4.371, 0.925, 20.765], [4.451, 1.601, 18.318], [9.234, 3.172, 24.194], [0.479, 0.587, 23.096], [5.735, 4.423, 22.61], [0.483, 2.021, 24.623], [5.822, 6.127, 12.389], [7.969, 8.265, 20.42], [5.912, 9.663, 19.465], [9.228, 8.416, 24.189], [9.229, 6.558, 20.361], [3.975, 9.705, 24.564], [7.479, 7.264, 24.617], [4.059, 5.711, 21.063], [6.901, 1.487, 18.181], [9.573, 7.048, 18.433], [7.28, 5.902, 21.016], [7.479, 5.832, 23.09], [5.917, 7.81, 20.555], [6.458, 2.671, 20.447], [5.209, 4.281, 16.056], [5.689, 6.028, 17.118], [1.628, 1.438, 17.844], [2.185, 8.567, 20.653], [3.976, 7.266, 24.616], [3.979, 4.461, 24.562], [2.323, 4.928, 20.326], [5.59, 2.449, 16.854], [0.475, 9.706, 24.561], [3.978, 5.834, 23.09], [2.812, 1.67, 19.544], [9.202, 2.011, 19.192], [7.483, 2.019, 24.631], [3.98, 0.587, 23.102], [0.481, 4.462, 24.558], [8.265, 3.373, 18.094], [5.733, 9.674, 22.612], [2.23, 6.954, 22.792], [5.734, 3.169, 24.197], [2.232, 1.701, 22.808], [1.3, 3.049, 20.304], [5.729, 6.948, 22.8], [2.202, 6.877, 19.368], [2.227, 9.677, 22.606], [9.232, 4.426, 22.607], [2.232, 3.173, 24.192], [5.732, 1.698, 22.815], [3.314, 2.44, 14.279], [7.545, 0.47, 20.902], [9.23, 1.702, 22.81], [7.481, 0.584, 23.103], [0.469, 5.626, 21.024], [0.083, 8.284, 20.712], [3.908, 6.679, 16.913], [2.228, 8.418, 24.186], [5.633, 6.436, 19.132], [5.622, 4.495, 20.312], [0.478, 5.836, 23.085], [7.484, 4.46, 24.565], [9.223, 9.677, 22.61], [9.307, 9.86, 20.395], [9.9, 2.864, 20.754], [0.48, 7.266, 24.612], [6.006, 0.938, 19.778], [8.506, 1.678, 13.868], [0.157, 0.252, 15.89], [1.214, 4.299, 16.733], [1.251, 5.116, 14.103], [5.658, 4.772, 14.266], [2.338, 7.202, 17.553], [2.103, 3.105, 15.677], [8.583, 7.06, 16.91], [3.972, 4.209, 13.691], [6.97, 7.789, 17.111], [2.124, 4.309, 18.221], [3.821, 3.514, 20.026], [9.035, 4.501, 19.624], [1.108, 6.068, 16.595], [7.641, 2.791, 16.09], [2.802, 5.722, 13.39], [10.132, 3.661, 17.091], [6.743, 5.842, 10.844], [9.394, 7.649, 15.549], [4.092, 8.358, 20.957], [1.797, 8.901, 17.143], [10.015, 5.635, 12.173], [0.792, 10.385, 17.402], [5.944, 6.555, 14.83], [6.262, 4.107, 18.3]]}, "structure_after_r2SCAN": {"cell_angstrom": [10.5, 10.5, 30.0], "elements": "O O Si O Si O O O O O Si Si O O O O O O O Si O O Si O O O O O Si O O O O Si O Si O Si O O Si O O O Si O O O Si O Si Si Si Si Si O O O O O O O O O Si Si Si Si O Si O Si O O O Hf O O O O O O O Hf Hf O O O O O Hf Hf O O O O O O Hf Hf O O Hf O Hf O O Hf Hf O Hf Hf O O Hf O Hf O O Hf O O O O O O Hf O Hf O O Hf O O O Hf O Hf Hf O O Hf Hf O Mo O O Mo O Ga Ga O Mo O O O O O O O Ga O Ga O O O O Mo O O", "tags": "11101100100001111100010011001010101110101001101101000000001100000111111121221212111222211121221111211111122112211222122221212222112211121122211211111111111111111111111111", "positions_angstrom": [[0.592, 3.272, 12.395], [10.328, 4.748, 9.742], [2.178, 0.56, 9.605], [2.556, 7.418, 8.838], [1.094, 1.765, 12.094], [7.759, 10.384, 12.266], [2.048, 0.667, 8.012], [3.734, 3.728, 6.078], [1.65, 9.569, 9.955], [0.396, 8.59, 7.794], [4.088, 7.032, 8.488], [5.14, 9.681, 6.959], [4.251, 5.845, 7.401], [2.457, 1.563, 12.954], [5.164, 0.76, 12.076], [7.048, 3.82, 13.662], [0.303, 7.322, 10.123], [9.561, 4.194, 14.311], [7.866, 5.01, 7.689], [4.957, 4.532, 6.762], [5.914, 10.472, 8.161], [8.224, 0.029, 9.4], [1.022, 4.642, 8.652], [4.654, 8.32, 7.698], [8.374, 5.676, 16.716], [6.266, 9.194, 10.435], [7.579, 8.41, 7.99], [7.849, 2.363, 8.428], [8.859, 1.062, 12.431], [9.134, 9.117, 5.917], [10.435, 0.675, 12.459], [1.551, 3.405, 7.74], [7.022, 4.27, 10.054], [1.189, 8.236, 9.142], [5.813, 8.88, 13.034], [9.861, 6.096, 10.612], [3.869, 7.267, 13.777], [7.139, 3.821, 8.508], [2.872, 5.522, 11.665], [9.204, 5.132, 5.546], [0.172, 4.604, 13.21], [6.347, 9.361, 5.884], [3.873, 10.435, 6.286], [2.484, 4.819, 9.346], [3.626, 4.861, 10.457], [7.524, 7.031, 5.803], [4.287, 3.353, 10.819], [1.351, 1.638, 10.486], [2.306, 0.413, 6.428], [3.73, 0.866, 9.946], [7.704, 5.474, 6.14], [7.001, 9.549, 8.984], [0.225, 5.644, 5.934], [2.143, 3.384, 6.198], [7.676, 8.526, 6.364], [5.615, 3.677, 7.979], [6.231, 4.824, 5.734], [2.024, 1.841, 5.694], [4.716, 6.133, 9.832], [8.673, 2.003, 11.096], [0.423, 7.21, 5.478], [0.58, 5.734, 7.527], [1.295, 9.807, 5.762], [1.266, 4.502, 5.369], [0.193, 8.676, 6.202], [5.446, 7.384, 13.474], [8.284, 3.22, 14.484], [7.815, 1.546, 9.808], [8.344, 6.628, 10.494], [6.229, 9.968, 11.923], [6.246, 1.686, 10.129], [4.793, 1.756, 10.762], [9.721, 7.368, 22.75], [0.608, 1.21, 20.996], [7.972, 10.12, 24.523], [6.224, 8.831, 24.143], [5.013, 1.843, 15.373], [2.726, 4.848, 22.56], [2.67, 10.532, 19.563], [4.475, 2.438, 24.582], [10.353, 10.315, 18.377], [4.781, 1.309, 20.823], [4.863, 1.941, 18.402], [9.728, 3.589, 24.148], [0.973, 1.004, 23.049], [6.229, 4.839, 22.563], [0.977, 2.438, 24.576], [5.903, 6.24, 12.364], [8.454, 8.662, 20.376], [6.377, 10.054, 19.504], [9.722, 8.832, 24.142], [9.703, 6.955, 20.29], [4.469, 10.122, 24.517], [7.973, 7.68, 24.57], [4.542, 6.125, 21.01], [7.296, 1.813, 18.198], [9.986, 7.385, 18.331], [7.77, 6.295, 20.975], [7.973, 6.248, 23.043], [6.388, 8.194, 20.52], [6.907, 3.047, 20.456], [5.487, 4.567, 16.124], [6.124, 6.354, 17.086], [2.089, 1.855, 17.912], [2.667, 8.937, 20.615], [4.47, 7.682, 24.569], [4.473, 4.877, 24.515], [2.786, 5.339, 20.275], [5.932, 2.742, 16.88], [0.969, 10.123, 24.514], [4.472, 6.251, 23.043], [3.229, 2.043, 19.624], [9.662, 2.402, 19.108], [7.977, 2.436, 24.584], [4.474, 1.004, 23.055], [0.975, 4.878, 24.511], [8.69, 3.75, 18.033], [6.227, 10.09, 22.565], [2.724, 7.37, 22.745], [6.228, 3.586, 24.15], [2.726, 2.118, 22.761], [1.738, 3.471, 20.308], [6.223, 7.364, 22.753], [2.668, 7.272, 19.302], [2.721, 10.094, 22.559], [9.726, 4.843, 22.56], [2.726, 3.59, 24.146], [6.226, 2.115, 22.768], [3.558, 2.514, 14.304], [8.042, 0.888, 20.878], [9.724, 2.118, 22.764], [7.975, 1.001, 23.056], [0.944, 6.05, 20.972], [0.553, 8.686, 20.65], [4.395, 7.099, 16.932], [2.722, 8.834, 24.139], [6.14, 6.817, 19.088], [6.085, 4.884, 20.284], [0.972, 6.253, 23.038], [7.978, 4.876, 24.518], [9.717, 10.093, 22.563], [9.779, 10.256, 20.348], [10.328, 3.25, 20.692], [0.974, 7.682, 24.565], [6.443, 1.33, 19.796], [8.576, 1.776, 13.841], [0.731, 0.717, 15.889], [1.647, 4.678, 16.662], [1.395, 5.184, 14.123], [5.838, 4.932, 14.305], [2.793, 7.602, 17.482], [2.486, 3.367, 15.716], [9.002, 7.368, 16.798], [4.176, 4.288, 13.722], [7.401, 8.121, 16.961], [2.483, 4.724, 18.193], [4.268, 3.927, 19.97], [9.474, 4.875, 19.574], [1.69, 6.449, 16.428], [7.926, 3.037, 16.081], [2.964, 5.773, 13.41], [10.518, 4.152, 16.996], [6.751, 5.86, 10.813], [9.835, 7.91, 15.433], [4.569, 8.749, 20.945], [2.302, 9.314, 17.085], [10.146, 5.712, 12.168], [1.305, 10.791, 17.416], [6.228, 6.725, 14.78], [6.708, 4.451, 18.292]]}, "run_times": ["melt and quench of 2 cells with the learned potential PET-MAD, 64 runs (170 atoms): 2,516 to 6,238 s each on 4 vCPUs (AMD EPYC, Intel Xeon).", "r²SCAN relaxation, 128 runs (170 atoms): 104 to 777 s each on 16 vCPUs (AMD EPYC, Intel Xeon).", "HSE06 single point, 4 runs (170 atoms): 717 to 987 s each on 16 vCPUs (AMD EPYC, Intel Xeon)."]}